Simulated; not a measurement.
{"title": "GeCl₂ leaving (*Ge)GeCl₃, on Ge(100)-(2×1), with one H on each dimer atom (after 2 HCl)", "sort": "elimination of a divalent product", "process": "chemical etching, by neutral molecules or atoms in a vacuum, with no ions, light or solvent", "equation": "(*Ge)GeCl₃ → *GeCl + GeCl₂(g)", "notation": "A star marks an atom that is bound to the rest of the solid, a dot a dangling bond, and (g) one molecule or atom in the gas.", "surface": "Ge(100)-(2×1), with one H on each dimer atom. On the reacting Ge atom, Cl took the place of H. The surface had already been through (*Ge)₂(*GeH)GeCl + HCl(g) → (*Ge)₂GeCl₂ + *GeH₂. Then came (*Ge)₂GeCl₂ + HCl(g) → (*Ge)GeCl₃ + *GeH. Each earlier step gave the lowest such product that a search found, whatever its barrier.", "series": [{"series": "A surface atom hands back one end group and leaves with two (the atom's end groups: Cl₃; the atom's bonds to the solid: 1; the earlier steps: 2 × HCl; the group that moves: Cl)", "what_changes": "the surface and its site", "here": "Ge(100)-(2×1), with one H on each dimer atom; site 1; (*Ge)GeCl₃"}, {"series": "A surface atom hands back one end group and leaves with two (the surface: Ge(100)-(2×1), with one H on each dimer atom; the site: 1; the atom's end groups: X₃; the atom's bonds to the solid: 1; the earlier steps: 2 × HX; the group that moves: X)", "what_changes": "the halogen X", "here": "Cl"}], "method": {"slab": "The slab was cut from the bulk crystal, with 7 atomic layers and an H-capped back. The lowest 2 layers and their H are held. For this record DFT relaxed all but the 32 held atoms of the slab's 84 (Ge₅₆H₂₅Cl₃), in a periodic cell of 11.31 by 11.31 Å at 90° (1.28 nm²) that is 25 Å high. The cell's sides and the held atoms' places were set beforehand, with our DFT code, another plane-wave PAW code.", "dft": "Plane-wave PAW DFT in VASP 6.6.1, with a cutoff of 500 eV, a 2×2 mesh of k-points shifted from Γ by 0.5 and 0.5 of a step, Gaussian smearing of 0.01 eV and a dipole correction. Each gas is one molecule in a box, at the same cutoff. The PAW datasets are VASP's Cl_h, Ge_GW, Ge_d and H_GW, whose projectors are applied in real space on slabs. Of an element's two, the one with the d shell as valence is for its atoms in the bonds that the search named, those that leave, those bound to N, O or F before the step, and a gas's. Structures were converged on r²SCAN+rVV10's own forces, to 0.045 eV/Å unless a doubt says otherwise, by our optimiser, in which a learned potential only chooses the next point. Each energy is then a single point from a fresh start, with its total moment held at a whole number. Where a closed shell on a slab had orbitals that polarise easily, or a narrow gap, a start with opposed moments was tried too, and a triplet if that won, if the gap was narrow or, in r²SCAN+rVV10, if one atom had filled and empty levels close together. A molecule with a small gap was tried at other total moments. Other methods began from r²SCAN+rVV10's moments, and on a slab kept an open shell's total. The lowest state is given, and that search can miss a lower one. The values in HSE06-D3(BJ), rev-vdW-DF2 and RPBE are such single points on r²SCAN+rVV10's structures, and not those methods' own minima or saddles. RPBE has no dispersion term, so can put a state that dispersion binds, as it does a large adsorbed molecule, far too high. Short launches in RPBE start each run, seed its spins, and print the charges of r²SCAN+rVV10's orbitals, which they then hold still. Their energies and forces, of which VASP can warn, aren't used. HSE06's exact exchange is on VASP's coarser grid (PRECFOCK = Fast), which by an estimate puts about 1% of such cases off by 0.02 to 0.05 eV, or over 10% of a small value.", "search": "Paths were searched with the potential PET-MAD (PET-MAD-S 1.6, learned from r²SCAN without spin), with D3(BJ) added. From 3 choices of reacting atoms it relaxed 98 poses with the bonds half made, tried to climb from 4 of them to saddles, and drove the bonds from 10 other starts, and found 14 paths, repeats included. 5 of the lowest paths were then tried in DFT. The record gives the lowest, preferring those without side reactions. Each saddle has a negative curvature in DFT, and was followed down on both sides. A lower path, or another reaction altogether, may exist. Beside those counts, a second search from 22 new starts, with another learned potential, offered DFT two further paths. The lowest product was also sought by a second search, from new starts.", "clusters": "A value “on a cluster” is the slab's in HSE06-D3(BJ), plus the named method's less HSE06-D3(BJ)'s on H13Cl3Ge7, which is cut from each structure around the reacting atoms, with H on its 11 cut bonds. A gas is its own cluster. Those runs are PySCF's, all-electron and scalar-relativistic (X2C), with density fitting and no counterpoise correction. The functionals are in x2c-TZVPPall with added diffuse functions, and the VV10 and rVV10 terms are evaluated on densities that were converged without them. Whatever the cluster leaves out, such as most of a molecule's binding by dispersion, stays the hybrid's. As a test of the cut, the change from r²SCAN+rVV10 to HSE06-D3(BJ) in the barrier differs by 0.03 eV between cluster and slab, or 3% of that value. In six steps of deposition, ωB97M-V's values on a cluster lay a mean 0.07 eV (6%) from its values on the whole slab in our DFT code, mostly binding more, and 0.19 eV (25%) for one adsorption.", "zero_point_terms": "They are harmonic, from the vibrations of 9 atoms at and around the reacting bonds, with all the others held. DFT's are from central differences of 0.03 Å, which soften the turning of an X–H, so that a free H₂'s or HF's reads up to about 200i cm⁻¹. "}, "known_errors": ["Against seven measured activation energies of eliminations from silanes, halodisilanes and germanes in the gas, r²SCAN+rVV10 with zero-point terms was off by 0.18 eV on average (8%), and missed our mark on the changes between like reactions (0.28 eV off, or about 100% of their mean size). On those molecules ωB97M-V (7%) and CCSD(T) (5%) met our marks. Taking SiF₂, SiCl₂, GeCl₂ or GeBr₂ out of a whole dimer on a perfect (100) terrace needed about twice the energy that their measured desorption temperatures imply (2.1 eV or 93% more, for an assumed prefactor of 10¹⁴ per second), which missed our mark, so a real face probably loses them by another route. These checks, and any counts of repeated searches, are from calculations in our DFT code, another code. The quickest 26 of 28 steps that were searched afresh in both codes had the same sort of outcome, though in one a search found only a part of the path. Their r²SCAN+rVV10 barriers and other energies differed by a mean 0.018 eV (under 2%), and by at most 0.05 eV but for two reaction energies (0.13 and 0.28 eV), whose searches probably found different products. The other 2 weren't compared.", "In a random 44 steps with a whole barrier, a harder search from another seed moved that by a mean 0.04 eV (3%), and lowered no highest saddle by over 0.05 eV, but in two it found only a barrier 0.3 or 0.5 eV (5 or 48%) higher. Of eight with a partial or stray path, it lowered one by 1.05 eV (75% of those barriers' mean). Of 11 with no barrier, it gave a saddle in one. ", "Energies are electronic ones, extrapolated to no smearing, with no zero-point, thermal or entropy terms and no spin–orbit coupling. They hold for this slab and coverage, and the slab's size wasn't varied for this case.", "A surface that earlier steps prepared may not be in its lowest form. ", "The earlier steps leave the group in a pit, where its neighbours' new atoms can press on it, and its leaving relieves that strain. "], "reacting_bonds": {"mechanism_searched": "The reacting Ge atom hands Cl to the Ge atom below it, and leaves.", "site_and_mechanism": "directly", "bonds_to_form": ["Ge41–Cl80"], "bonds_to_break": ["Ge49–Cl80", "Ge49–Ge41"]}, "outcome": "Two saddles were found on the path. The step's largest rise is from the surface before the step to the products apart.", "values": [{"quantity": "barrier", "definition": "The energy of saddle 1 less that of the surface before the step. It's the path's largest rise from a minimum to a later saddle. Each method takes its own largest such value, among the sound states that it calculated, so in rev-vdW-DF2 it's from the surface before the step to saddle 2.", "eV": {"r²SCAN+rVV10": 0.83, "HSE06-D3(BJ)": 0.88, "rev-vdW-DF2": 0.56, "RPBE": 0.62, "ωB97M-V on a cluster": 0.87}, "agreement": "The slab's 3 methods with dispersion span 0.32 eV, or 39% of r²SCAN+rVV10's value.", "zero_point_term_to_add_eV": {"r²SCAN+rVV10": -0.04}}, {"quantity": "reverse barrier", "definition": "The energy of saddle 1 less that of the path's end. It's the largest such rise on the way back from the path's end. Each method takes its own largest such value, among the sound states that it calculated, so in rev-vdW-DF2 it's from the path's end to saddle 2.", "eV": {"r²SCAN+rVV10": 0.3, "HSE06-D3(BJ)": 0.32, "rev-vdW-DF2": 0.26, "RPBE": 0.64, "ωB97M-V on a cluster": 0.36}, "agreement": "The slab's 3 methods with dispersion span 0.06 eV, or 20% of r²SCAN+rVV10's value.", "zero_point_term_to_add_eV": {"r²SCAN+rVV10": -0.01}}, {"quantity": "largest rise", "definition": "Each method's own largest rise from one state to a later one, between the reactants and the products, among the states that it calculated. In r²SCAN+rVV10 it's from the surface before the step to the products apart.", "eV": {"r²SCAN+rVV10": 1.16, "HSE06-D3(BJ)": 1.3, "rev-vdW-DF2": 0.91, "RPBE": 0.62, "ωB97M-V on a cluster": 1.09}, "agreement": "The slab's 3 methods with dispersion span 0.39 eV, or 34% of r²SCAN+rVV10's value.", "zero_point_term_to_add_eV": {"r²SCAN+rVV10": -0.04}}, {"quantity": "reaction energy", "definition": "The energy of the products apart less that of the surface before the step. It's negative where the step releases energy. The surface after was relaxed from this path's end, and may not be in its lowest form.", "eV": {"r²SCAN+rVV10": 1.16, "HSE06-D3(BJ)": 1.3, "rev-vdW-DF2": 0.91, "RPBE": -0.04, "ωB97M-V on a cluster": 1.09}, "agreement": "The slab's 3 methods with dispersion agree on the sign, and span 0.39 eV, or 34% of r²SCAN+rVV10's value. RPBE, without dispersion, has the opposite sign to r²SCAN+rVV10.", "zero_point_term_to_add_eV": {"r²SCAN+rVV10": -0.04}}, {"quantity": "reaction energy before anything leaves", "definition": "The energy of the path's end less that of the surface before the step.", "eV": {"r²SCAN+rVV10": 0.53, "HSE06-D3(BJ)": 0.57, "rev-vdW-DF2": 0.3, "RPBE": -0.02, "ωB97M-V on a cluster": 0.5}, "agreement": "The slab's 3 methods with dispersion agree on the sign, and span 0.27 eV, or 51% of r²SCAN+rVV10's value.", "zero_point_term_to_add_eV": {"r²SCAN+rVV10": -0.03}}, {"quantity": "desorption energy of what leaves", "definition": "The energy of the products apart less that of the path's end. It includes the surface's relaxation afterwards, and no barrier to it was searched for.", "eV": {"r²SCAN+rVV10": 0.64, "HSE06-D3(BJ)": 0.73, "rev-vdW-DF2": 0.61, "RPBE": -0.02, "ωB97M-V on a cluster": 0.58}, "agreement": "The slab's 3 methods with dispersion agree on the sign, and span 0.12 eV, or 19% of r²SCAN+rVV10's value.", "zero_point_term_to_add_eV": {"r²SCAN+rVV10": -0.01}}], "rate_constants": {"about": "log₁₀ of rates in s⁻¹ over one saddle at one site, by harmonic transition-state theory. Each takes its method's energies, and r²SCAN+rVV10's quantum vibrations of the atoms that the zero-point terms cover, with those under 50 cm⁻¹ raised to that. The spread is that of the methods with dispersion. It isn't the whole error, since tunnelling, other paths, anharmonic motion and the other atoms' entropy are left out. None is given where a barrier is too low for the theory, or from a molecule that the method binds by under 3kT. They haven't been checked against measurements, and aren't rates of growth or etching.", "tables": [{"of": "From the surface before the step over saddle 1. The products lie above this saddle, so the whole step can be far slower.", "rates": [{"celsius": 25, "log10_per_second": {"r²SCAN+rVV10": -0.4, "HSE06-D3(BJ)": -1.3, "rev-vdW-DF2": 4.2, "RPBE": 3.1, "ωB97M-V on a cluster": -1.1}, "spread_in_decades": 5.5}, {"celsius": 250, "log10_per_second": {"r²SCAN+rVV10": 5.6, "HSE06-D3(BJ)": 5.0, "rev-vdW-DF2": 8.2, "RPBE": 7.5, "ωB97M-V on a cluster": 5.1}, "spread_in_decades": 3.2}, {"celsius": 600, "log10_per_second": {"r²SCAN+rVV10": 8.7, "HSE06-D3(BJ)": 8.4, "rev-vdW-DF2": 10.3, "RPBE": 9.9, "ωB97M-V on a cluster": 8.5}, "spread_in_decades": 1.9}]}, {"of": "Backwards from the path's end over saddle 1.", "rates": [{"celsius": 25, "log10_per_second": {"r²SCAN+rVV10": 7.3, "HSE06-D3(BJ)": 7.0, "rev-vdW-DF2": 8.1, "RPBE": null, "ωB97M-V on a cluster": 6.2}, "spread_in_decades": 1.9}, {"celsius": 250, "log10_per_second": {"r²SCAN+rVV10": 9.4, "HSE06-D3(BJ)": 9.3, "rev-vdW-DF2": 9.9, "RPBE": null, "ωB97M-V on a cluster": 8.8}, "spread_in_decades": 1.1}, {"celsius": 600, "log10_per_second": {"r²SCAN+rVV10": 10.6, "HSE06-D3(BJ)": 10.5, "rev-vdW-DF2": 10.9, "RPBE": null, "ωB97M-V on a cluster": 10.2}, "spread_in_decades": 0.7}]}]}, "notes": ["A separate search over sites and conformers found no product of this equation alone that lies more than 0.05 eV below this path's."], "states": {"about": "All of these are r²SCAN+rVV10's, unless a key names another method. An atom's number is its place in the cell, and a bonded neighbour is any atom within about 1.3 times the sum of the covalent radii, which at a saddle can be a mere contact. Energies count from the surface before the step, with any arriving gas far away. An imaginary wavenumber is from DFT's curvature along a direction that the optimiser's model gave, so its size is roughly a lower limit. Stiff vibrations are the harmonic ones above 1300 cm⁻¹, of the atoms around the reacting bonds alone. A slab's gap and edges are those of the whole thin slab at its k-points, surface states and underside included, so they aren't the material's own. Those points omit Γ, so they can overstate even the slab's gap, and serve only to compare states. Where a molecule has no bound empty level, its LUMO is a state of its box. The dipole is the whole cell's, and is positive where its positive end is on top. Bader's charges are left out where their basins were doubtful, and on a slab with covalent bonds between like atoms, where their signs can mislead. Hirshfeld's are on another scale, and are usually several times smaller. ", "in_order": [{"state": "the surface before the step", "is": "a minimum", "energy_eV": 0.0, "lengths_Å": {"Ge41–Cl80": 3.89, "Ge49–Cl80": 2.17, "Ge49–Ge41": 2.52}, "stiff_vibrations_per_cm": [2123], "bonded_neighbours_Å": {"Ge41": "Ge56 2.46, Ge33 2.48, Ge36 2.49, Ge49 2.52", "Ge49": "Cl80 2.17, Cl83 2.18, Cl81 2.19, Ge41 2.52", "Cl80": "Ge49 2.17"}, "hirshfeld_charges_e": {"Ge41": 0.03, "Ge49": 0.29, "Cl80": -0.12}, "gap_eV": {"r²SCAN+rVV10": 1.45, "HSE06-D3(BJ)": 1.83}, "band_edges_from_the_vacuum_eV": {"r²SCAN+rVV10": {"highest_filled": -5.47, "lowest_empty": -4.01}, "HSE06-D3(BJ)": {"highest_filled": -5.66, "lowest_empty": -3.83}}, "dipole_e_Å": -0.39}, {"state": "the path's start", "is": "a minimum", "energy_eV": 0.0, "lengths_Å": {"Ge41–Cl80": 3.88, "Ge49–Cl80": 2.17, "Ge49–Ge41": 2.51}}, {"state": "saddle 1", "is": "a saddle", "energy_eV": 0.83, "lengths_Å": {"Ge41–Cl80": 2.77, "Ge49–Cl80": 2.42, "Ge49–Ge41": 2.96}, "angles_deg": {"Ge49–Cl80–Ge41": 69, "Ge49–Ge41–Cl80": 50}, "stiff_vibrations_per_cm": [2123], "bonded_neighbours_Å": {"Ge41": "Ge56 2.44, Ge36 2.47, Ge33 2.49, Cl80 2.77", "Ge49": "Cl83 2.21, Cl81 2.24, Cl80 2.42", "Cl80": "Ge49 2.42, Ge41 2.77"}, "hirshfeld_charges_e": {"Ge41": 0.11, "Ge49": 0.23, "Cl80": -0.11}, "gap_eV": {"r²SCAN+rVV10": 1.02, "HSE06-D3(BJ)": 1.38}, "dipole_e_Å": -0.61}, {"state": "intermediate 1", "is": "a minimum", "energy_eV": 0.58, "lengths_Å": {"Ge41–Cl80": 2.33, "Ge49–Cl80": 2.68, "Ge49–Ge41": 3.6}}, {"state": "saddle 2", "is": "a saddle", "energy_eV": 0.78, "lengths_Å": {"Ge41–Cl80": 2.23, "Ge49–Cl80": 3.77, "Ge49–Ge41": 5.24}, "angles_deg": {"Ge49–Cl80–Ge41": 119, "Ge49–Ge41–Cl80": 39}, "stiff_vibrations_per_cm": [2118], "bonded_neighbours_Å": {"Ge41": "Cl80 2.23, Ge56 2.42, Ge36 2.46, Ge33 2.50", "Ge49": "Cl81 2.21, Cl83 2.22", "Cl80": "Ge41 2.23"}, "hirshfeld_charges_e": {"Ge41": 0.1, "Ge49": 0.28, "Cl80": -0.1}, "gap_eV": {"r²SCAN+rVV10": 1.51, "HSE06-D3(BJ)": 1.88}, "dipole_e_Å": -0.63}, {"state": "the path's end", "is": "a minimum", "energy_eV": 0.53, "lengths_Å": {"Ge41–Cl80": 2.24, "Ge49–Cl80": 4.76, "Ge49–Ge41": 6.67}, "stiff_vibrations_per_cm": [2120], "bonded_neighbours_Å": {"Ge41": "Cl80 2.24, Ge56 2.43, Ge33 2.46, Ge36 2.50", "Ge49": "H77 1.91, Cl81 2.23, Cl83 2.23", "Cl80": "Ge41 2.24"}, "hirshfeld_charges_e": {"Ge41": 0.11, "Ge49": 0.3, "Cl80": -0.13}, "gap_eV": {"r²SCAN+rVV10": 1.53, "HSE06-D3(BJ)": 1.9}, "dipole_e_Å": -0.39, "other_bonds_since_the_reactants": "Ge49–H77 formed"}, {"state": "the surface after the step", "is": "a minimum", "lengths_Å": {"Ge41–Cl80": 2.24}, "stiff_vibrations_per_cm": [2104], "bonded_neighbours_Å": {"Ge41": "Cl80 2.24, Ge56 2.43, Ge33 2.46, Ge36 2.50", "Cl80": "Ge41 2.24"}, "hirshfeld_charges_e": {"Ge41": 0.11, "Cl80": -0.13}, "gap_eV": {"r²SCAN+rVV10": 1.5, "HSE06-D3(BJ)": 1.87}, "band_edges_from_the_vacuum_eV": {"r²SCAN+rVV10": {"highest_filled": -5.13, "lowest_empty": -3.63}, "HSE06-D3(BJ)": {"highest_filled": -5.33, "lowest_empty": -3.46}}, "dipole_e_Å": -0.14}, {"state": "the leaving gas", "is": "a molecule of GeCl₂", "bonded_neighbours_Å": {"Ge49": "Cl83 2.18, Cl81 2.18"}, "hirshfeld_charges_e": {"Ge49": 0.36}, "homo_lumo_gap_eV": {"r²SCAN+rVV10": 3.6, "HSE06-D3(BJ)": 4.35}}]}, "structures": {"about": "Positions in Å of the reacting groups and the atoms that hold them, with the vacuum along +z. The minima and saddles are r²SCAN+rVV10's. The slab is periodic in its plane, so two bonded atoms may be printed a cell apart.", "the path's start": "Ge33 2.75 5.68 12.72; Ge36 5.73 2.93 12.61; Ge41 4.12 4.13 14.09; Ge49 4.52 5.32 16.26; Ge56 3.27 2.16 15.29; H77 2.58 8.70 16.77; Cl80 5.55 4.06 17.70; Cl81 5.24 7.34 16.72; Cl83 2.50 5.45 17.08", "saddle 1": "Ge33 2.77 5.70 12.69; Ge36 5.73 2.89 12.59; Ge41 4.09 4.06 14.03; Ge49 4.08 6.04 16.23; Ge56 3.24 2.18 15.32; H77 2.60 8.67 16.75; Cl80 5.65 4.21 16.32; Cl81 5.42 7.61 17.09; Cl83 2.85 5.51 17.98", "saddle 2": "Ge33 2.82 5.67 12.76; Ge36 5.71 2.86 12.57; Ge41 4.14 4.00 14.07; Ge49 3.88 7.56 17.91; Ge56 3.21 2.14 15.31; H77 2.77 8.65 16.65; Cl80 5.21 4.64 15.93; Cl81 3.09 8.81 19.55; Cl83 2.38 5.92 17.91", "the path's end": "Ge33 2.75 5.65 12.67; Ge36 5.72 2.94 12.61; Ge41 4.04 4.09 14.07; Ge49 2.49 8.80 18.54; Ge56 3.26 2.16 15.32; H77 2.74 8.56 16.66; Cl80 4.43 5.37 15.87; Cl81 2.66 11.02 18.38; Cl83 0.27 8.58 18.35"}, "run_times": ["search for the lowest product with the learned potential PET-MAD and D3(BJ), 3 runs (82 to 84 atoms): 152 to 241 s each on 16 vCPUs (AMD EPYC).", "relaxations with the learned potential PET-MAD and D3(BJ) (84 atoms): 139 s on 8 vCPUs (AMD EPYC).", "search for the step's paths with the learned potential PET-MAD and D3(BJ) (84 atoms): 580 s on 16 vCPUs (Intel Xeon).", "starts for a second search with the learned potential PET-MAD and D3(BJ) (84 atoms): 225 s on 8 vCPUs (AMD EPYC).", "searches for saddles and their ends with a learned potential, and not DFT (84 atoms): 17 s on one shared H100.", "single points on a second search's paths with the learned potential PET-MAD and D3(BJ) (84 atoms): 46 s on 4 vCPUs (AMD EPYC).", "first guesses at the step's saddles with the learned potential PET-MAD and D3(BJ) (84 atoms): 238 s on 16 vCPUs (AMD EPYC).", "relaxations with a learned potential, and not DFT (81 atoms): 11 s on one shared H100.", "checks of the proposed structures with the learned potential PET-MAD and D3(BJ) (84 atoms): 17 s on 8 vCPUs (AMD EPYC).", "single points of a molecule or a capped cluster in HSE06-D3(BJ), ωB97M-V, r²SCAN+rVV10, in a triple-zeta basis, in PySCF, 5 runs (20 to 23 atoms): 188 to 392 s each on 16 vCPUs (AMD EPYC, Intel Xeon).", "single points of a molecule or a capped cluster in HSE06-D3(BJ), ωB97M-V, r²SCAN+rVV10, in a triple-zeta basis, in PySCF (3 atoms): 17 s on 8 vCPUs (AMD EPYC)."]}